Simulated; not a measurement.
{"film": "amorphous In–Zn oxide (In:Zn = 2:1)", "defect": "one added H", "method": "Plane-wave PAW DFT in VASP 6.6.1, with the potentials In_d, Ga_d_GW, Zn, O and H, at 450 eV, in a periodic amorphous cell of about 72 metal atoms, made self-consistent at the one k-point (¼, ¼, ¼). Each run begins with a rough one in PBEsol, which in a charged cell gives a BRMIX warning, as it starts from neutral atoms. Every run is a single point at a structure that r²SCAN relaxed in our DFT code, in a cell that a learned potential had quenched. A defect's structure is a minimum from a search about one site. It needn't be the lowest there, nor its charge the stable one. The cell has one defect for about 100 O, and a uniform background cancels any charge. Its O are matched to the perfect film's by the least movement, which also names any vacant site, and a distance from the defect is from the nearest of that site and its H. The O K edge is the absorption of X-rays by one O's 1s electron, in the dipole approximation, as the mean of three polarisations. The cell is made self-consistent, without spin, with a whole 1s electron or half of one taken from that O and from the cell, in the meta-GGA r²SCAN or LAK. With that density held, the empty levels are found at four special k-points. A line's energy is its level, plus the cost in total energy of the whole hole in the same functional, plus one constant for each method, which puts crystalline ZnO's highest peak at 537.6 eV, the median of seven published spectra, which span 1.1 eV. Lines are Gaussians, 1 eV wide at half height, and there are no vibrations or excitations of a second electron. Everything is for 528 to 548 eV. The edge is where the cross-section first reaches 0.25 Mb, the mean energy is weighted by it, and a peak is a maximum that stands out by 3% of the highest. An initial-state shift is the depth of r²SCAN's 1s level with no hole, less the mean in the perfect cell. For that, the levels of the half of the atoms that lie furthest from the defect are aligned with the perfect cell's. The O is the hydroxyl's, or at a vacancy the one within 4 Å whose level the vacancy changes most, up or down. It's compared with the O at the same site of the perfect film. A film's spectrum would be the mean over all its O. The initial-state shifts aren't corrected for the charged defect's periodic images or background. In, Ga and Zn count as bonded to O within 2.65, 2.35 and 2.5 Å, and to H within 2.45, 2.2 and 2.25, and H to O within 1.3.", "film's_making": "The film is modelled by 8 cubic, periodic and stoichiometric cells of 168 atoms, with no surface and no hydrogen of their own. A learned potential cooled each from a melt, at 30 K/ps from 1,900 to 700 K, at no pressure. Most compositions were cooled more slowly, but those like this one then tend to crystallise. r²SCAN relaxed the cells to zero pressure, though a cube keeps a shear stress of about 1 GPa, and aged them: it put a vacancy (neutral, and +2) or a proton at each O, or a hydride beside each metal atom, relaxed, undid that and relaxed again, and kept any form that was over 0.04 eV lower with no O–O or metal–metal bond. A wider search can still find lower ones. A sputtered or ALD film isn't made so, and its structure may differ.", "known_errors": "At three sites in r²SCAN with a whole hole, a 3×3×3 mesh in place of the four k-points changed the cross-section by 1% on average, and moved the edge and peaks by at most 0.1 eV, though a faint peak can come or go. No larger cell was tried, and no second code has repeated a spectrum.", "lab_check": "Six measured peaks of crystalline β-Ga₂O₃, In₂O₃ and Mg(OH)₂ were compared with our nearest ones. On the scale that we had fixed beforehand, from the highest peaks of ZnO and MgO, r²SCAN's with a whole hole were 1.0 eV off on average, or 30% of the peaks' spacing, which misses our bar of 15%. That matched different peaks of MgO, so after seeing the spectra we set the scale here on ZnO alone. On it the miss is 0.5 eV (15%) with a whole hole in either functional, which is no fresh test. Half a hole does as well on the oxides, but gives no separate first peak in the hydroxide. The heights weren't checked, and we found no measured spectrum of a film like these or of a defect.", "series": "O K edges: added H atoms in amorphous In–Zn oxide (In:Zn = 2:1)", "cell": {"name": "cell 8, site 113", "atoms_with_no_defect": "In48 Zn24 O96", "side_Å": 13.08, "film's_density_g/cm³": 6.48}, "charge": "+1", "hydrogen_is": "a hydroxyl", "atoms_within_4_Å_of_the_defect_or_described_below,_by_their_numbers_in_this_cell,_xyz_in_Å": "H 168: 0.00 0.00 0.00; O 113: -0.08 0.25 0.95; O 122: -0.13 -0.83 -1.76; In 26: 1.70 -0.45 2.06; In 15: -2.23 0.32 1.61; Zn 51: -1.09 2.51 -0.72; O 131: -2.57 1.26 -0.45; In 21: -1.35 -2.37 -0.99; O 72: -2.57 -1.53 0.50; In 40: 0.42 2.34 1.96; O 104: 2.42 1.55 1.29; O 132: 0.51 3.23 0.04; O 80: 2.59 -1.84 0.88; In 4: -1.50 0.26 -3.03; O 130: -0.69 2.15 -2.62; In 35: 1.57 -1.58 -2.72; O 93: -0.15 -3.56 0.30; O 87: -1.60 2.15 2.50; O 138: 0.78 0.92 3.50; O 114: -2.87 -1.22 -2.26; O 167: 0.75 -2.07 3.22; O 88: -1.94 -0.85 3.33", "O": "atom 113", "is": "a hydroxyl's O", "neighbours_(and_how_many_O_each_metal_has)": "In at 2.22 Å (6 O), In at 2.25 Å (6 O), In at 2.37 Å (6 O); H at 0.983 Å", "from_the_defect_Å": 0.98, "in_the_perfect_film": "Zn at 2.04 Å (4 O), In at 2.14 Å (6 O), In at 2.17 Å (6 O), In at 2.21 Å (6 O)", "moved_from_there_Å": 0.32, "initial-state_shift_in_r²SCAN_eV": 0.69, "of_which_the_change_from_the_perfect_film_eV": 0.95, "absorption_in_the_perfect_film": {"cross-section_in_Mb_at_every_0.5_eV_from_528_eV": {"r²SCAN, whole hole": "0.00 0.00 0.00 0.00 0.01 0.04 0.09 0.17 0.32 0.55 0.83 0.98 0.95 0.77 0.66 0.69 0.72 0.70 0.70 0.81 0.89 0.79 0.70 0.62 0.59 0.58 0.51 0.45 0.42 0.39 0.38 0.39 0.40 0.38 0.35 0.32 0.30 0.29 0.29 0.32 0.33", "r²SCAN, half a hole": "0.00 0.00 0.00 0.02 0.04 0.08 0.13 0.21 0.34 0.56 0.80 0.95 0.92 0.80 0.76 0.81 0.81 0.77 0.84 1.00 0.99 0.92 0.85 0.81 0.85 0.77 0.65 0.59 0.53 0.50 0.50 0.51 0.49 0.45 0.42 0.38 0.35 0.34 0.36 0.38 0.35", "LAK, whole hole": "0.00 0.00 0.00 0.00 0.01 0.04 0.09 0.18 0.33 0.57 0.83 0.95 0.92 0.75 0.67 0.69 0.71 0.67 0.66 0.77 0.83 0.73 0.66 0.60 0.57 0.56 0.50 0.45 0.41 0.39 0.38 0.40 0.41 0.38 0.34 0.32 0.30 0.28 0.29 0.31 0.31"}, "peaks_in_eV_(and_Mb)": {"r²SCAN, whole hole": "533.6 (0.99), 536.1 (0.73), 537.9 (0.89)", "r²SCAN, half a hole": "533.6 (0.96), 535.7 (0.83), 537.7 (1.02), 540.0 (0.85)", "LAK, whole hole": "533.6 (0.96), 535.9 (0.71), 537.9 (0.84)"}, "edge_eV": {"r²SCAN, whole hole": 531.8, "r²SCAN, half a hole": 531.67, "LAK, whole hole": 531.76}, "mean_energy_eV": {"r²SCAN, whole hole": 538.43, "r²SCAN, half a hole": 538.66, "LAK, whole hole": 538.41}}, "absorption_with_the_defect": {"cross-section_in_Mb_at_every_0.5_eV_from_528_eV": {"r²SCAN, whole hole": "0.00 0.00 0.00 0.00 0.00 0.00 0.00 0.00 0.02 0.05 0.11 0.23 0.41 0.68 0.94 1.06 0.96 0.85 0.87 1.02 1.21 1.28 1.24 1.10 0.91 0.77 0.62 0.47 0.42 0.38 0.33 0.30 0.27 0.27 0.29 0.32 0.32 0.32 0.32 0.31 0.30", "r²SCAN, half a hole": "0.00 0.00 0.00 0.00 0.00 0.00 0.00 0.02 0.04 0.07 0.13 0.22 0.35 0.55 0.77 0.82 0.71 0.66 0.71 0.80 0.88 1.06 1.36 1.49 1.44 1.34 1.07 0.85 0.71 0.59 0.49 0.41 0.36 0.36 0.38 0.39 0.39 0.39 0.36 0.33 0.33", "LAK, whole hole": "0.00 0.00 0.00 0.00 0.00 0.00 0.00 0.00 0.01 0.05 0.12 0.22 0.38 0.65 0.94 1.12 1.03 0.87 0.87 1.02 1.20 1.22 1.13 1.02 0.87 0.73 0.61 0.47 0.42 0.39 0.34 0.30 0.27 0.27 0.29 0.32 0.33 0.32 0.31 0.30 0.30"}, "peaks_in_eV_(and_Mb)": {"r²SCAN, whole hole": "535.5 (1.06), 538.5 (1.28)", "r²SCAN, half a hole": "535.3 (0.83), 539.4 (1.49)", "LAK, whole hole": "535.6 (1.12), 538.3 (1.23)"}, "edge_eV": {"r²SCAN, whole hole": 533.58, "r²SCAN, half a hole": 533.64, "LAK, whole hole": 533.61}, "mean_energy_eV": {"r²SCAN, whole hole": 539.17, "r²SCAN, half a hole": 539.83, "LAK, whole hole": 539.16}}, "change_from_the_perfect_film_eV": {"edge": {"r²SCAN, whole hole": 1.78, "r²SCAN, half a hole": 1.97, "LAK, whole hole": 1.85}, "mean energy": {"r²SCAN, whole hole": 0.74, "r²SCAN, half a hole": 1.17, "LAK, whole hole": 0.74}}, "run_times": ["r²SCAN ground state, with core levels and field gradients, in VASP, 2 runs (168 to 169 atoms): 752 to 753 s each on 16 vCPUs (AMD EPYC).", "r²SCAN single point with a core hole, and its absorption at that density, in VASP, 2 runs (168 to 169 atoms): 2,162 to 2,637 s each on 16 vCPUs (AMD EPYC, Intel Xeon).", "r²SCAN single point with half a core hole, and its absorption at that density, in VASP, 2 runs (168 to 169 atoms): 2,241 to 2,319 s each on 16 vCPUs (AMD EPYC).", "LAK single point with a core hole, and its absorption at that density, in VASP, 2 runs (168 to 169 atoms): 1,627 to 2,389 s each on 16 vCPUs (AMD EPYC, Intel Xeon).", "LAK ground state, with core levels and field gradients, in VASP, 2 runs (168 to 169 atoms): 877 to 893 s each on 16 vCPUs (AMD EPYC)."]}